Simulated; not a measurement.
{"material": "amorphous Hf₇₇Si₂₃ oxide", "family": "amorphous high-κ oxides", "design": {"base": "Hf", "second": "Si", "second_percent": 23, "third": null, "third_percent": 0, "fourth": null, "fourth_percent": 0, "nitrogen": 0}, "nominal_atomic_percent": {"Hf": 25.67, "O": 66.67, "Si": 7.67}, "method": "One cell of this glass, which learned potentials quenched from the melt and DFT then relaxed. One cell's values scatter about the glass's. Springs kept the hot anions from pairing. So fast a quench leaves more disorder than a real glass has, and the composition may really crystallise or unmix. VASP then calculated the cells in r²SCAN+rVV10 at one k-point, without spin. A cell counts as relaxed if no force is over 0.15 eV/Å. A learned potential proposes how the ions follow a strain or a field, and directions in which it slides are pinned. That can leave one cell's modulus a fifth too high. The moduli are Voigt's averages, an upper bound. Neighbours are counted within 1.32 times the cation's usual distance to its three nearest anions, and their means are over the cations. The mean bond length averages each kind of bond's median. The formation energy is from the elements' crystals and molecules, whose runs had their own cutoff and k-meshes, with no correction. The electrons' responses are plain r²SCAN's. The spectrum is of independent electrons on a finer mesh, with the empty bands raised by HSE06's shift. Tauc's line is fitted where α is 30,000 to 200,000 per cm, and no gap is given where it ends well below the cells' lowest transitions. The index is at 633 nm, from ε∞ in a finite field, with that spectrum's dispersion.", "check_against_measurements": {"summary": "Against measurements on dense films and bulk glasses of oxides and oxynitrides, this method's mean error, and its root-mean-square error in a change, were: density 1% low and 5% (45 cases); Young's modulus 18% low and 21% (29 cases); index 1% high and 3% (34 cases); dielectric constant κ 3% low and 37% (76 cases); Tauc gap 13% low and 23% (31 cases, and 1 with no value). Over amorphous materials of all sorts, they were 1% high and 2% for 50 bond lengths, and 1% high and 13% for 53 coordination numbers. No formation energy or thermal conductivity was compared.", "properties": {"density": {"bar": "met", "least_change_taken_as_resolved": "12%"}, "Young's modulus": {"bar": "missed, with an error in a change of 21% (23% among films), against a bar of 11% and 64% for predicting no change", "least_change_taken_as_resolved": "26%"}, "refractive index": {"bar": "missed, with an error in a change of 4.1% among films, against a bar of 3.5% and 19% for predicting no change", "least_change_taken_as_resolved": "7%"}, "dielectric constant κ": {"bar": "missed, with an error in a change of 37% (45% among films), against a bar of 15% and 90% for predicting no change", "least_change_taken_as_resolved": "57%"}, "Tauc gap": {"bar": "missed, with an error in a change of 23%, against a bar of 9% and 39% for predicting no change", "least_change_taken_as_resolved": "26%"}, "mean bond length": {"bar": "missed, with an error in a change of 2.7% among films, against a bar of 2% and 22% for predicting no change", "least_change_taken_as_resolved": "4%"}, "mean coordination number": {"bar": "missed, with an error in a change of 13% (15% among films), against a bar of 10% and 69% for predicting no change", "least_change_taken_as_resolved": "17%"}}}, "atoms_in_the_cell": {"Hf": 26, "O": 68, "Si": 8}, "density_g_per_cm3": 7.669, "youngs_modulus_gpa": 134.535, "mean_coordination": 5.765, "mean_bond_length_angstrom": 2.026, "formation_energy_ev_per_atom": -3.541, "bulk_modulus_gpa": 118.818, "shear_modulus_gpa": 51.299, "failures": [], "structure_from_the_learned_potential": {"cubic_cell_side_angstrom": 10.908, "positions_angstrom": {"Hf": [[2.411, 4.364, 4.078], [10.851, 1.6, 10.045], [3.559, 6.306, 10.038], [6.858, 8.49, 2.321], [3.475, 9.652, 6.353], [5.158, 3.326, 8.249], [8.483, 9.565, 10.707], [10.89, 5.423, 9.371], [4.23, 6.073, 6.53], [8.237, 5.941, 0.613], [3.792, 9.089, 2.807], [6.656, 7.928, 5.518], [0.312, 10.631, 7.032], [8.744, 2.726, 7.705], [1.189, 9.12, 10.881], [10.77, 4.143, 2.057], [9.154, 1.009, 1.972], [5.348, 0.789, 0.642], [6.079, 4.115, 4.817], [3.167, 2.084, 6.223], [10.743, 4.653, 6.071], [3.087, 0.831, 9.132], [0.711, 9.615, 3.663], [4.82, 9.102, 10.075], [6.336, 0.969, 5.779], [3.127, 3.518, 0.239]], "O": [[7.67, 7.849, 0.526], [1.146, 10.678, 9.556], [4.178, 4.437, 9.585], [10.644, 7.934, 3.712], [5.878, 6.064, 5.253], [8.044, 7.755, 3.94], [6.955, 2.811, 9.034], [3.786, 7.118, 2.793], [5.24, 7.24, 9.655], [7.864, 10.185, 1.808], [9.629, 2.891, 5.762], [10.551, 10.803, 2.556], [2.92, 6.745, 8.026], [8.236, 9.505, 8.773], [1.67, 3.513, 5.816], [7.919, 0.839, 7.263], [3.043, 2.655, 8.125], [3.997, 9.922, 8.391], [6.918, 2.903, 6.283], [2.993, 2.296, 4.019], [1.878, 4.006, 1.957], [10.51, 2.433, 0.98], [9.13, 2.805, 9.813], [2.64, 9.246, 4.489], [6.901, 9.841, 6.295], [0.568, 0.015, 5.167], [8.492, 6.043, 9.409], [0.464, 6.219, 7.306], [10.727, 3.879, 8.132], [4.058, 5.387, 0.93], [4.496, 0.287, 2.6], [0.456, 4.738, 3.965], [7.285, 1.772, 0.724], [4.612, 2.026, 10.088], [3.682, 10.732, 10.857], [10.127, 5.128, 0.319], [4.412, 3.948, 6.252], [10.24, 8.671, 0.267], [9.551, 9.663, 6.606], [1.893, 2.08, 10.441], [5.188, 8.998, 1.289], [2.959, 8.133, 10.662], [7.823, 3.965, 4.0], [7.569, 7.247, 7.143], [4.331, 2.519, 1.673], [9.57, 0.344, 0.005], [9.308, 5.919, 2.476], [8.011, 1.229, 4.253], [6.072, 5.251, 7.907], [5.522, 2.196, 4.151], [9.767, 2.668, 3.162], [4.544, 4.662, 3.389], [1.522, 8.814, 7.066], [0.764, 7.533, 9.341], [4.719, 8.062, 6.367], [1.898, 9.391, 1.929], [2.824, 5.953, 5.239], [2.312, 0.448, 7.122], [9.566, 6.015, 5.195], [10.37, 1.269, 8.04], [5.643, 8.876, 3.893], [7.272, 4.275, 0.349], [6.303, 6.372, 2.115], [1.757, 5.034, 10.2], [6.363, 10.398, 10.37], [5.024, 1.511, 7.288], [4.372, 0.227, 5.409], [8.558, 4.739, 7.244]], "Si": [[7.625, 5.862, 7.971], [7.643, 2.903, 10.515], [4.743, 5.91, 2.315], [1.414, 7.407, 7.851], [8.725, 2.681, 4.41], [4.28, 1.808, 3.154], [9.456, 6.847, 3.846], [8.19, 10.124, 7.312]]}}, "structure_relaxed_by_dft": {"cubic_cell_side_angstrom": 10.883, "positions_angstrom": {"Hf": [[2.406, 4.36, 4.054], [10.841, 1.617, 10.011], [3.528, 6.284, 10.024], [6.844, 8.493, 2.316], [3.465, 9.626, 6.336], [5.152, 3.311, 8.219], [8.463, 9.556, 10.678], [10.859, 5.411, 9.355], [4.216, 6.058, 6.525], [8.205, 5.938, 0.623], [3.772, 9.069, 2.792], [6.624, 7.908, 5.493], [0.318, 10.613, 7.037], [8.717, 2.712, 7.692], [1.188, 9.11, 10.855], [10.753, 4.146, 2.048], [9.135, 1.023, 1.951], [5.346, 0.766, 0.649], [6.051, 4.101, 4.816], [3.141, 2.08, 6.203], [10.723, 4.636, 6.062], [3.105, 0.826, 9.095], [0.711, 9.601, 3.669], [4.816, 9.067, 10.04], [6.311, 0.957, 5.774], [3.145, 3.494, 0.226]], "O": [[7.658, 7.849, 0.537], [1.144, 10.648, 9.504], [4.166, 4.432, 9.537], [10.626, 7.911, 3.705], [5.848, 6.054, 5.228], [8.022, 7.748, 3.93], [6.939, 2.796, 9.013], [3.776, 7.096, 2.764], [5.22, 7.199, 9.621], [7.825, 10.193, 1.793], [9.604, 2.882, 5.754], [10.508, 10.778, 2.572], [2.903, 6.719, 8.006], [8.235, 9.464, 8.742], [1.662, 3.504, 5.798], [7.893, 0.831, 7.255], [3.029, 2.656, 8.107], [3.996, 9.882, 8.365], [6.873, 2.896, 6.306], [2.98, 2.291, 4.005], [1.888, 3.999, 1.948], [10.499, 2.441, 0.971], [9.112, 2.812, 9.799], [2.636, 9.216, 4.48], [6.878, 9.815, 6.276], [0.602, 0.037, 5.17], [8.461, 6.036, 9.394], [0.445, 6.202, 7.29], [10.715, 3.855, 8.128], [4.057, 5.357, 0.918], [4.479, 0.276, 2.6], [0.449, 4.728, 3.955], [7.283, 1.762, 0.721], [4.616, 2.025, 10.067], [3.684, 10.706, 10.823], [10.098, 5.129, 0.325], [4.391, 3.93, 6.231], [10.218, 8.645, 0.269], [9.54, 9.643, 6.569], [1.907, 2.061, 10.412], [5.18, 9.004, 1.278], [2.959, 8.121, 10.646], [7.8, 3.958, 4.015], [7.557, 7.238, 7.112], [4.339, 2.503, 1.666], [9.574, 0.344, 10.88], [9.281, 5.908, 2.477], [7.98, 1.221, 4.273], [6.058, 5.239, 7.867], [5.51, 2.189, 4.145], [9.734, 2.668, 3.143], [4.533, 4.643, 3.377], [1.523, 8.794, 7.052], [0.769, 7.511, 9.331], [4.705, 8.04, 6.363], [1.883, 9.389, 1.926], [2.81, 5.945, 5.23], [2.315, 0.44, 7.108], [9.538, 5.993, 5.191], [10.334, 1.269, 8.021], [5.615, 8.858, 3.884], [7.236, 4.27, 0.356], [6.297, 6.36, 2.099], [1.748, 5.015, 10.19], [6.363, 10.367, 10.325], [4.989, 1.481, 7.296], [4.356, 0.23, 5.382], [8.553, 4.724, 7.241]], "Si": [[7.611, 5.855, 7.948], [7.623, 2.906, 10.493], [4.742, 5.887, 2.3], [1.402, 7.385, 7.831], [8.708, 2.67, 4.401], [4.27, 1.801, 3.149], [9.429, 6.833, 3.846], [8.176, 10.092, 7.284]]}}, "run_times": ["melt and quench on the learned potential PET-MAD-S 1.6 (with VASP's single points, to correct its pressure), 6 runs (99 to 102 atoms): 5,504 to 9,120 s each on 4 vCPUs (AMD EPYC, Intel Xeon).", "r²SCAN+rVV10 relaxation in VASP, 6 runs (99 to 102 atoms): 372 to 850 s each on 16 vCPUs (AMD EPYC).", "r²SCAN response to a field in VASP, 4 runs (99 to 102 atoms): 1,213 to 2,368 s each on 16 vCPUs (AMD EPYC, Intel Xeon).", "r²SCAN+rVV10 force constants in VASP, 4 runs (99 to 102 atoms): 587 to 703 s each on 16 vCPUs (AMD EPYC, Intel Xeon).", "r²SCAN+rVV10 elastic constants in VASP, 6 runs (99 to 102 atoms): 792 to 1,336 s each on 16 vCPUs (AMD EPYC, Intel Xeon).", "HSE06 levels in VASP, 4 runs (99 to 102 atoms): 244 to 331 s each on 16 vCPUs (AMD EPYC, Intel Xeon).", "r²SCAN optical spectrum in VASP, 4 runs (99 to 102 atoms): 431 to 1,361 s each on 16 vCPUs (AMD EPYC, Intel Xeon)."]}